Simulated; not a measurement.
{"formula": "Sr2Ni3", "space_group": "P-3m1", "property": "one free layer's structure and bands, and the energy to peel it off the crystal", "method": {"name": "r²SCAN+rVV10", "program": "dft", "known_error": "Layers with moments or a Hubbard U are all but untested against measurement, and in our tests of r²SCAN+rVV10 on others its exfoliation energies lay within the wide scatter of measurements for three crystals and 35% under the one measurement for a fourth, and of gapless layers only graphene has been compared, whose work function it put 0.3 eV too low."}, "notes": ["Those differ slightly, which adds to the error of any difference between the runs, and can by itself fail a check.", "The layer's values leave out spin–orbit coupling.", "The free layer keeps the order of spins that it has within the crystal, and no other was tried.", "r²SCAN can give a metal moments that the real one lacks, so the layer's may be false, and so may the bands that it has with them.", "The layer was relaxed with about 14 Å of vacuum between its images, keeping its symmetry, and wasn't tested for distortions or unstable vibrations. Its cell is converged to about 0.3% by its stress, with any steps made between relaxations in fixed cells.", "The space group and the ground state are the bulk crystal's, as are the sizes of the errors in the later notes, though their warnings about the method hold for the layer too."], "caution": "Some of these results are doubtful; see the notes after them.", "values": {"exfoliation_energy_meV_per_Å2": 54.7, "exfoliation_energy_meV_per_atom": 156, "layer_band_gap_eV": 0.0, "layer_states_at_fermi_level_per_eV_per_atom": 0.65, "layer_work_function_eV": 3.07, "layer_magnetic_order": "ferromagnetic", "layer_net_moment_μB_per_formula_unit": 1.09, "layer_thickness_between_outermost_nuclei_Å": 4.73, "layer_strain_when_freed_percent": 0.3, "layer_spacing_in_the_crystal_Å": 8.64, "shortest_contact_between_layers_Å": 4.49}, "structure": {"free_layer": {"layer_group_in_its_standard_setting": "p-3m1", "cell": {"a": 4.072, "b": 4.072, "gamma": 120.0}, "columns": ["element", "x", "y", "height_Å", "moment_within_its_sphere_μB"], "atoms": [["Sr", 0.3333, 0.6667, -2.363, 0.0], ["Sr", 0.6667, 0.3333, 2.363, 0.0], ["Ni", 0.6667, 0.3333, -0.364, 0.27], ["Ni", 0.0, 0.0, 0.0, 0.51], ["Ni", 0.3333, 0.6667, 0.364, 0.27]], "relaxed_in": "r²SCAN+rVV10"}, "bulk_crystal": {"cell": {"a": 4.058, "c": 8.637}, "sites": [["Sr", "2d", "1/3", "2/3", 0.2785], ["Ni", "1a", 0, 0, 0], ["Ni", "2d", "1/3", "2/3", 0.9607]], "relaxed_in": "r²SCAN+rVV10", "starting_structure": "a calculated one from the Open Quantum Materials Database"}}, "ground_state": {"method": "r²SCAN+rVV10", "program": "dft", "energy_above_hull_meV_per_atom": 0, "magnetic_order": "ferromagnetic", "kind_of_order_is_decided_in_this_method": false}, "notes_on_the_results": {"notes": ["The shortest contact between the crystal's layers is Sr–Sr, which may be partly a chemical bond, unlike those in the van der Waals crystals of our tests.", "The remaining notes are on the crystal's structure and ground state.", "The magnetic order is undecided, since the lowest states are too close to rank with confidence. DFT often gives a metal weak moments that the real one lacks, so this one's may not be real."]}, "run_times": {"this_property": ["r²SCAN+rVV10 single point, 4 runs (5 atoms, 1,568 k-points, spin-polarised): 15 to 54 s each on 16 vCPUs (AMD EPYC), summing to 1.9 min.", "r²SCAN+rVV10 single point, 2 runs (5 atoms, 196 k-points, spin-polarised, cell with vacuum): 61 to 64 s each on 4 vCPUs (AMD EPYC).", "r²SCAN+rVV10 relaxation in a fixed cell, 3 runs (5 atoms, 196 k-points, spin-polarised, cell with vacuum): from 40 s (4 steps) to 63 s (5 steps) on 16 vCPUs (AMD EPYC), summing to 2.4 min.", "r²SCAN+rVV10 single point with band energies (5 atoms, 196 k-points, bands at 115 k-points, spin-polarised, cell with vacuum): 32 s on 16 vCPUs (AMD EPYC).", "Together these used 85 vCPU-minutes."]}}